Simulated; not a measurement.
{"property": "core-level binding energies and their shifts (XPS)", "surface": "Si(100)-(2×1), with one H on each dimer atom", "species": "butanal (butanal), after a reaction on the surface. It has become C4H9O (with H from the slab, bonded to the surface's Si). Within the slab 1 Si–H bond opened.", "structure_from": "r²SCAN+rVV10 in our DFT code relaxed it, after a search with a learned potential. That search was for the whole adsorbate and met this product on the way, so other products may lie lower, and the barrier to it wasn't calculated. In that functional it lies at -1.90 eV from the clean slab and the free adsorbate.", "series": ["Core levels of the products of the adsorption of aldehydes and ketones on Si(100)-(2×1), with one H on each dimer atom, changing the groups on the carbonyl", "Core levels of the products of the adsorption of butanal on H-ended (100) faces, changing the semiconductor", "Core levels of the products of the adsorption of butanal on the metals, nitrides and oxides that meet in selective deposition, changing the surface", "Core levels of the products of the adsorption of butanal on Si(100), changing how the surface is ended"], "slab": "The slab was cut from the bulk crystal, with 7 atomic layers and an H-capped back. The lowest 2 layers and their H are held. Here its cell has 56 Si, 32 H, 4 C and O in all, on 1.18 nm², which makes 0.85 of the added species per nm². This is the flat monohydride, whereas a wafer that was last cleaned in HF is rougher and richer in H.", "definition": "A binding energy is the energy that takes one electron out of that atom's core shell, with the other electrons relaxed and the nuclei held, as in the main line of an X-ray photoelectron spectrum (XPS). It counts from the clean face's vacuum level, with the substrate's own lines held where they are on the clean face, as spectra are aligned in practice. A measured spectrum counts from the sample's Fermi level, and so lies several eV lower, so it's the distances between the lines here, the substrate's included, that compare with one. A shift is this line less the other, so that a positive one is a higher binding energy. Its initial-state part is the change in the depth of the shell's Kohn–Sham level without a hole, and its final-state part is the rest, which is negative where the hole is better screened. Satellites, multiplets and vibrations are left out.", "method": "Plane-wave PAW DFT in VASP 6.6.1, in r²SCAN, HSE06 and PBEsol, all on that one structure, with a cutoff of 450 eV, real-space projectors, Gaussian smearing of 0.05 eV, a shifted 2×2 mesh, and the Coulomb kernel cut off across the vacuum. The PAW files are Si_GW, H, C and O. Each energy is the difference of two self-consistent total energies, with and without the hole (ΔSCF). The hole is spherical and has no spin, and the rest of the core is frozen. The runs have no spin. The electron leaves the slab. Our own classical correction turns the thin slab, with a hole in every cell, into a thick solid with one hole. It treats the hole as a charge in a layered dielectric (after Komsa and Pasquarello, Phys. Rev. Lett. 110, 095505, 2013), whose permittivity is the slab's own answer to a field in r²SCAN. With a hole the bands' fillings are held, with few or no empty bands, so VASP's warnings of too few bands and of their order are expected. The energy is minimised until a step gains under 3 meV, or for at most 16 steps (twice, if those still gain over 30), in PBEsol from the ground state's orbitals, and then in each other functional from the last one's. That aims at the state which grows out of the ground state, though where the hole pulls an empty level down, electrons can drift into it. HSE06 took one point of that mesh, plus r²SCAN's change from there to the whole mesh. Charges are Bader's, from critic2, and count the hole's own. They're only a rough guide to a shift, since a hole makes its atom's basin swell, and the border between two atoms of one element moves easily. So a species' gain of Bader electrons overstates what the hole draws from the slab, most of all where its atom is bonded to the surface. A bond here is a distance within about 0.4 Å of the sum of two covalent radii.", "scale": "The calculation gives only differences, so each functional is made to match one measured line of each element, which no shift depends on: O 1s at 539.9 eV in H2O gas (as given by Ozaki et al., 2016); C 1s at 290.84 eV in CH4 gas (as given by Wang and Chong, 2025); Si 2p3/2 at 107.1 eV in SiH4 gas (our estimate from the 107.3 eV that Ozaki et al., 2016 give for Si 2p, which we take for the doublet's centre).", "known_errors": "Our lab check was on bare and ended faces of Si, Ge, diamond and SiC, small organic molecules on Si and Ge, and bare III–V faces. r²SCAN missed 31 measured shifts between two lines of one element in one sample by 0.12 eV on average, or 25% of their mean size (HSE06 by 0.12 eV and PBEsol by 0.14 eV), and by 0.6 at most, and had the right sign in 24 of the 25 of 0.2 eV or more. It missed 6 distances between lines of unlike elements by 0.17 eV on average, or 0.06% (HSE06 by 0.16 eV and PBEsol by 0.24 eV), and by 0.3 at most. In a change of those from one species or surface to another it missed by 0.23 eV, or 25% of the changes' mean size. That met our own marks. On the molecules by which we chose the PAW files, r²SCAN's shifts differed on average from those of all-electron PySCF, whose whole core relaxes, by 0.03 eV for O (2%; 8 molecules; 0.05 eV in the final-state part alone), 0.05 eV for C (1%; 10 molecules; 0.03 eV in the final-state part alone) and 0.18 eV for Si (7%; 6 molecules; 0.11 eV in the final-state part alone). In tests on a few insulators and semiconductors, a line moved by 0.03 eV on average and 0.16 at most with the holes twice as far apart, at the same coverage (21 holes, in PBEsol); by 0.03 eV on average and 0.10 at most with a thicker slab (9 holes, in PBEsol); by 0.01 eV on average and 0.08 at most with a finer k-mesh (15 holes, in PBEsol); by 0.03 eV on average and 0.13 at most with a cutoff of 600 eV and exact projectors (9 holes, in r²SCAN). No shift of a surface species from a free molecule was checked against measurements, and such a one also has the error of the face's vacuum level. The lines are for this coverage, and include the field of the species in the other cells. In three PBEsol tests outside metals, a quarter of the coverage moved a line by 0.14 to 0.37 eV, or 14 to 27% of the species' change to the vacuum level. A line also depends on its structure: bonds 0.02 Å shorter moved one molecule's Hf 4f by 0.22 eV.", "substrate": {"about": "Its own lines are of a hole on one atom near the clean slab's middle, which is only 4 Å under its outermost atoms, moved by their initial-state shifts to the mean of that element's atoms there.", "binding_energy_eV": {"Si 2p3/2": {"r²SCAN": 103.85, "HSE06": 103.91, "PBEsol": 103.99}}, "standard_deviation_of_those_atoms'_levels_in_r²SCAN_eV": {"Si": 0.17}, "electronic_permittivity_in_the_slab's_middle_in_r²SCAN": 11.2, "change_of_the_vacuum_level_from_the_clean_face's_in_r²SCAN_eV": -0.1}, "lines": [{"line": "O 1s", "atom": "O1", "which_is": "O in C4H9O, bonded to C, and to Si of the surface", "atoms_like_it_with_itself": 1, "bond_lengths_ang": {"C": [1.43], "surface Si": [1.65]}, "height_over_the_clean_face's_outermost_heavy_atom_ang": 1.6, "binding_energy_eV": {"r²SCAN": 536.18, "HSE06": 536.11, "PBEsol": 536.24}, "shifts": [{"from": "free butanal's O bonded to C", "eV": {"r²SCAN": -2.02, "HSE06": -2.09, "PBEsol": -2.05}, "initial-state_part_in_r²SCAN_eV": 0.32, "final-state_part_in_r²SCAN_eV": -2.34}], "in_r²SCAN": {"bader_charge_without_and_with_the_hole_e": [-1.39, -0.81], "species'_gain_of_bader_electrons_with_the_hole": 0.21, "correction_for_the_hole's_images_already_included_eV": 2.68}}, {"line": "C 1s", "atom": "C2", "which_is": "C in C4H9O, bonded to 2 H, O and C", "atoms_like_it_with_itself": 1, "bond_lengths_ang": {"H": [1.1, 1.1], "O": [1.43], "C": [1.51]}, "height_over_the_clean_face's_outermost_heavy_atom_ang": 1.9, "binding_energy_eV": {"r²SCAN": 290.71, "HSE06": 290.73, "PBEsol": 290.66}, "shifts": [{"from": "free butanal's C bonded to H, O and C", "eV": {"r²SCAN": -2.94, "HSE06": -3.05, "PBEsol": -2.93}, "initial-state_part_in_r²SCAN_eV": -0.78, "final-state_part_in_r²SCAN_eV": -2.16}], "in_r²SCAN": {"bader_charge_without_and_with_the_hole_e": [0.5, -0.57], "species'_gain_of_bader_electrons_with_the_hole": 0.17, "correction_for_the_hole's_images_already_included_eV": 2.81}}, {"line": "C 1s", "atom": "C3", "which_is": "C in C4H9O, bonded to 2 H and 2 C", "atoms_like_it_with_itself": 2, "bond_lengths_ang": {"H": [1.09, 1.1], "C": [1.52, 1.52]}, "height_over_the_clean_face's_outermost_heavy_atom_ang": 2.7, "binding_energy_eV": {"r²SCAN": 289.22, "HSE06": 289.22, "PBEsol": 289.23}, "shifts": [{"from": "free butanal's C bonded to 2 H and 2 C (the one at 290.87 eV in r²SCAN, 1.52 and 1.52 Å from its heavy neighbours)", "eV": {"r²SCAN": -1.65, "HSE06": -1.67, "PBEsol": -1.7}, "initial-state_part_in_r²SCAN_eV": -0.11, "final-state_part_in_r²SCAN_eV": -1.54}], "in_r²SCAN": {"bader_charge_without_and_with_the_hole_e": [0.03, -1.08], "species'_gain_of_bader_electrons_with_the_hole": 0.1, "range_of_the_like_atoms'_initial-state_shifts_from_this_one_eV": [0.0, 0.11], "correction_for_the_hole's_images_already_included_eV": 3.04}}, {"line": "C 1s", "atom": "C4", "which_is": "C in C4H9O, bonded to 3 H and C", "atoms_like_it_with_itself": 1, "bond_lengths_ang": {"H": [1.09, 1.09, 1.09], "C": [1.52]}, "height_over_the_clean_face's_outermost_heavy_atom_ang": 3.8, "binding_energy_eV": {"r²SCAN": 289.47, "HSE06": 289.46, "PBEsol": 289.46}, "shifts": [{"from": "free butanal's C bonded to 3 H and C", "eV": {"r²SCAN": -1.32, "HSE06": -1.34, "PBEsol": -1.36}, "initial-state_part_in_r²SCAN_eV": -0.09, "final-state_part_in_r²SCAN_eV": -1.23}], "in_r²SCAN": {"bader_charge_without_and_with_the_hole_e": [0.04, -1.1], "species'_gain_of_bader_electrons_with_the_hole": 0.08, "correction_for_the_hole's_images_already_included_eV": 3.26}}, {"line": "Si 2p3/2", "atom": "Si5", "which_is": "surface Si bonded to 3 Si, and to O of the species", "atoms_like_it_with_itself": 1, "bond_lengths_ang": {"Si": [2.36, 2.37, 2.41], "species O": [1.65]}, "height_over_the_clean_face's_outermost_heavy_atom_ang": 0.0, "binding_energy_eV": {"r²SCAN": 104.68, "HSE06": 104.74, "PBEsol": 104.73}, "shifts": [{"from": "the substrate's own line", "eV": {"r²SCAN": 0.83, "HSE06": 0.83, "PBEsol": 0.74}, "initial-state_part_in_r²SCAN_eV": 0.47, "final-state_part_in_r²SCAN_eV": 0.36}], "in_r²SCAN": {"bader_charge_without_and_with_the_hole_e": [0.89, -0.22], "correction_for_the_hole's_images_already_included_eV": 2.42}}], "agreement_of_the_functionals": {"shifts_whose_sign_they_agree_on": 5, "shifts_whose_sign_they_disagree_on": 0, "their_mean_span": "0.07 eV, or 4% of the shifts' mean size"}, "clean_face's_top_atoms'_binding_energies_in_r²SCAN_eV": ["Si bonded to H and 3 Si, 0.0 Å deep: 104.12", "Si bonded to 4 Si, 1.2 Å deep: 103.87"], "structure": {"about": "In Å, with z along the outward normal. The atoms with lines are numbered, and the rest of the species and the slab's nearest atoms follow.", "cell_ang": [[10.872, 0.0, 0.0], [0.0, 10.872, 0.0], [0.0, 0.0, 24.0]], "atoms": ["O1 0.00 0.00 0.00", "C2 -1.24 0.65 0.31", "C3 -0.07 2.75 1.08", "C4 0.06 3.81 2.17", "Si5 0.42 -0.30 -1.57", "H -1.62 1.18 -0.57", "C -1.04 1.64 1.44", "H 0.79 4.57 1.89", "H 0.38 3.36 3.11", "H -0.90 4.30 2.35", "H -0.40 3.22 0.14", "H 0.91 2.31 0.87", "H -2.02 2.06 1.70", "H -0.68 1.10 2.32", "H -1.97 -0.12 0.58", "H 2.82 2.87 -0.20", "Si -1.37 -1.18 -2.83", "Si 1.33 1.53 -2.78", "H -3.00 -7.72 -0.19", "Si 2.14 -1.98 -1.59", "H -0.23 -5.03 -0.20", "H -2.68 -2.59 -0.21", "Si -3.34 -7.37 -1.60", "H 2.51 -2.36 -0.20", "Si 3.14 2.47 -1.60", "Si -1.53 -6.46 -2.81", "Si -0.60 -4.67 -1.60", "Si -4.24 -9.18 -2.82", "Si -0.09 -2.47 -4.31", "Si 2.61 0.25 -4.29"]}, "run_times": ["the ground state of a slab in VASP, in PBEsol and then r²SCAN, with its answer to a field (93 atoms): 496 s on 16 vCPUs (AMD EPYC).", "the ground state of a slab in VASP, in PBEsol and then r²SCAN and then HSE06 (93 atoms): 432 s on 16 vCPUs (Intel Xeon).", "a core hole of a slab in VASP, in PBEsol and then r²SCAN, 5 runs (93 atoms): 237 to 309 s each on 16 vCPUs (AMD EPYC, Intel Xeon).", "a core hole of a slab in VASP, in PBEsol and then r²SCAN and then HSE06, 5 runs (93 atoms): 479 to 1,221 s each on 16 vCPUs (AMD EPYC, Intel Xeon)."]}